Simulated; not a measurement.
{"formula": "K2B6H6", "space_group": "Fm-3m", "property": "effective masses", "method": {"name": "r²SCAN without spin–orbit coupling or phonons, as the bare bands' conductivity masses, averaged over each edge's carriers at 300 K", "program": "The DFT code and BoltzTraP2 26.3.1", "known_error": "We have no test on bands as narrow as its holes', whose masses depend strongly on the functional, and whose real carriers often hop as small polarons, while in our tests the electrons' masses of 12 semiconductors were 8% off HSE06's."}, "notes": ["The distance to the next band is the least at one k-point, among the states within 0.1 eV of the edge.", "The remaining notes are on the crystal's structure and ground state.", "The gap in r²SCAN is typically 20 to 30% too narrow, by our tests."], "values": {"electron_mass_mₑ": 1.1, "electron_density_of_states_mass_mₑ": 2.3, "effective_density_of_conduction_states_at_300_K_per_cm3": 8.7e+19, "conduction_bottom_at": "X", "distance_to_the_next_conduction_band_eV": 0.5, "hole_mass_mₑ": 5.6, "hole_density_of_states_mass_mₑ": 19, "effective_density_of_valence_states_at_300_K_per_cm3": 2.1e+21, "valence_top_at": "W", "distance_to_the_next_valence_band_eV": 0.0}, "structure": {"cell": {"a": 8.782}, "sites": [["K", "8c", 0.25, 0.25, 0.25], ["B", "24e", 0.1387, 0, 0], ["H", "24e", 0.2755, 0, 0]], "relaxed_in": "r²SCAN", "starting_structure": "a measured one from the Crystallography Open Database"}, "ground_state": {"method": "r²SCAN", "program": "dft", "energy_above_hull_meV_per_atom": 33, "magnetic_order": "none"}, "notes_on_the_results": {"notes": ["The valence band comes within 0.02 eV of its top at X too."]}, "run_times": {"this_property": ["r²SCAN single point with band energies, 3 runs (14 atoms, 4×4×4 k-mesh): from 5 s (bands at 20 k-points) to 6 s (bands at 24 k-points) on 4 vCPUs (AMD EPYC), summing to 16 s.", "r²SCAN single point with band energies, 4 runs (14 atoms, 4×4×4 k-mesh): from 5 s (bands at 229 k-points) to 11 s (bands at 320 k-points) on 16 vCPUs (AMD EPYC), summing to 30 s.", "BoltzTraP2, band interpolation and Boltzmann transport (14 atoms, 5 bands, 357 irreducible k-points): 12 s on 4 vCPUs (AMD EPYC).", "Together these used 9.9 vCPU-minutes."]}}